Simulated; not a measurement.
{"material": "ZrO2 with Er on 6.25% of the cation sites and compensating vacancies on 1.56% of the O sites, as a (001) film at +2% biaxial strain", "series": ["ZrO2 with 2 X on cation sites and 1 anion vacancy, in a cell of 32 formula units, as a (001) film at +2% strain: the element X changes", "Fluorite oxides with 2 Er on cation sites and 1 anion vacancy, in a cell of 32 formula units, as a (001) film at +2% strain: the host changes", "ZrO2 with 2 Er on cation sites and 1 anion vacancy, in a cell of 32 formula units, as a (001) film: the strain changes"], "method": "Plane-wave PAW DFT in our DFT code, with static nuclei, in a neutral periodic cell of 32 formula units, Zr30Er2O63. Structures were searched with the learned potential PET-MAD, which also proposed the steps, and relaxed on r²SCAN+rVV10's forces at the k-point (¼, ¼, ¼). Values in r²SCAN, PBEsol and LDA are each relaxed again in that functional, on its own lattice, and HSE06's are single points on the r²SCAN+rVV10 structures. Energies, gaps and charges are taken on four k-points that include Γ, after a search for lower electronic states, which also tries spin in the main method, and in the others if the gap is narrow. A gap is between the last filled and the first empty level there, a defect's included. The smooth cutoff is centred at 570 eV, or 510 eV in HSE06. The film is a bulk cell with no surfaces, whose plane is held at this strain from the same composition's stress-free polar phase (positive is tensile). It can stretch and shear out of that plane. The polar phase's long axis is a, its polar and spacer layers alternate along b, and its polar axis is c. Space groups are those of the pure oxides. The starting state was tested for a plateau by relaxing its atoms further, towards 0.001 eV/Å, and then its cell if they moved, and any fall of over 0.5 meV per formula unit was kept. The reversed states and any minimum on a route weren't tested so. The cations are in one fixed quasi-random arrangement. The 4f shell of Er is held in the core. Coordinations are Hoppe's effective ones, with their weighted bond lengths. The dopants' and vacancies' sites aren't searched again in the reversed state, so it can differ in energy. Uniform reversal is a climbing elastic band on which the rows of anions along c are held in step, as is the ions' net shift along a and b. The atoms are otherwise free. A barrier is its top over the starting state. That top wasn't tested for a second unstable direction, so a lower way may lie beside it. The polarisation is half the charge that a reversal moves along c, by Berry phases. Those phases, and the images' and the reversed state's energies, are at (¼, ¼, ¼). The steepest slope is the field along c at which the band's own path would run downhill throughout. Nothing is relaxed in a field, so it only estimates the intrinsic coercive field. Real films switch by nuclei and moving walls, at lower fields. The free path holds no atoms, and its barrier depends on the cell's size. It was searched with PET-MAD, on which its way between the saddles rests. The other methods have only the saddle that is highest in the main one.", "known_errors": ["The checks against measurements give mean differences, for r²SCAN+rVV10 unless another method is named. Our marks were set beforehand. A value's is in brackets, and changes between compositions or stresses have to be within 50% of their size, with 80% going the right way.", "The polarisation by the tetragonal route, against spontaneous ones inferred from Y-doped HfO2 films: 12% off on 3 values (mark 20%). This met our marks.", "That polarisation, against √3 times the remanent one of (111) HfO2 films with Ce, Y or Zr: 2.1 times as large on 5 values (mark 20%); the changes are 46% off; 2 of 2 go the right way. This missed our marks. A remanent value counts only the part of a film that is polar and switches.", "The steepest slope of a uniform reversal's energy against its polarisation, on the route where it's least, against the coercive fields along c of (111) HfO2 films with Ce, Y or Zr: 7.7 times as large on 5 values (mark 50%). This missed our marks. Films switch by nuclei and moving walls.", "Barriers have no measured values. Other dopants weren't checked, nor the effects of vacancies or strain.", "VASP's r²SCAN+rVV10 differs by 4% on 22 barriers (of 74 meV per formula unit on average).", "In undoped crystals, on 24 barriers (of 106 meV per formula unit on average), the differences from the RPA are 5% for r²SCAN+rVV10, 7% for r²SCAN, 5% for PBEsol, 9% for LDA and 12% for HSE06.", "The free path is searched twice, the second time harder, and the lower sound one is kept. ", "Our DFT code warns that the Berry phases' mesh is coarse, but 2×2×4 k-points changed 15 polarisations by 0.3% at most.", "Another quasi-random arrangement of the dopants changed 48 uniform barriers by 11% on average, and 37 meV per formula unit at most."], "doubts": ["Some of these results are doubtful; see the notes after them."], "starting_state": {"r²SCAN+rVV10": {"a_b_c_A": [5.385, 5.177, 5.05], "angles_deg": [89.7, 90.0, 90.0], "volume_per_cation_site_A3": 35.19, "by_element": {"Er": {"coordination": 6.3, "bond_A": 2.268, "bader_charge_e": 2.21}, "Zr": {"coordination": 6.5, "bond_A": 2.154, "bader_charge_e": 2.69}, "O": {"coordination": 3.3, "bond_A": 2.158, "bader_charge_e": -1.35}}, "mean_anion_shifts_from_fluorite_A": {"tetragonal_along_a": 0.37, "polar_along_c": 0.248, "antipolar_along_c": 0.249}, "mean_stress_in_the_plane_GPa": 7.7}, "gap_eV": {"r²SCAN+rVV10": 3.71, "HSE06": 4.82}}, "uniform_reversal": {"by the tetragonal structure": {"motion": "The threefold oxygens go back through their fluorite sites, and the same layers end polar.", "barrier_meV_per_formula_unit": {"r²SCAN+rVV10": 32.7, "PBEsol": 34.6, "LDA": 34.7, "HSE06": 34.2}, "polarisation_uC_per_cm2": {"r²SCAN+rVV10": 41.3, "r²SCAN": 38.6, "PBEsol": 42.4, "LDA": 45.7}, "reversed_state's_energy_meV_per_formula_unit": {"r²SCAN+rVV10": 11.0, "r²SCAN": 10.8, "PBEsol": 10.2, "LDA": 10.0}, "no_field": "In r²SCAN+rVV10, r²SCAN, PBEsol and LDA the band takes another way, or is too irregular for one.", "r²SCAN+rVV10": {"tetragonal_minimum": "none, so the band may pass by other structures", "note": "A structure on the way lies below both polar states, so they're only metastable against it.", "anions'_mean_travel_against_the_cations_A": 0.49, "effective_charge_of_an_anion_over_that_travel_e": -1.88, "images": {"charge_switched_uC_per_cm2": [0.0, 2.4, 7.0, 13.1, 19.2, 24.6, 29.8, 36.1, 42.6, 42.3, 42.1, 43.8, 43.3, 45.0, 49.3, 56.5, 63.8, 70.4, 76.6, 82.6], "energy_meV_per_formula_unit": [0.0, 1.3, 6.8, 14.9, 18.4, 15.2, 6.1, -19.3, -4.3, 13.5, 23.4, 28.0, 27.7, 28.5, 30.7, 32.5, 30.2, 22.9, 14.7, 11.0], "largest_force_left_eV_per_A": 0.06}}, "top": {"r²SCAN+rVV10": {"a_b_c_A": [5.385, 5.177, 5.056], "angles_deg": [90.7, 90.1, 90.0], "volume_per_cation_site_A3": 35.23, "by_element": {"Er": {"coordination": 6.5, "bond_A": 2.273, "bader_charge_e": 2.21}, "Zr": {"coordination": 5.9, "bond_A": 2.136, "bader_charge_e": 2.69}, "O": {"coordination": 3.0, "bond_A": 2.143, "bader_charge_e": -1.35}}, "mean_anion_shifts_from_fluorite_A": {"tetragonal_along_a": 0.33, "polar_along_c": -0.083, "antipolar_along_c": -0.08}, "mean_stress_in_the_plane_GPa": 7.4}, "gap_eV": {"r²SCAN+rVV10": 4.09, "HSE06": 5.19}}}, "with the layers changing roles": {"motion": "The spacer layers turn polar as the polar ones turn into spacers. Halfway is the Pbcn structure, or the tetragonal one where the antipolar shift vanishes.", "barrier_meV_per_formula_unit": {"r²SCAN+rVV10": 14.3, "r²SCAN": 8.7, "PBEsol": 12.3, "LDA": 20.0}, "HSE06_along_the_band": {"about": "The r²SCAN+rVV10 top is image 3, where the start is 0. HSE06 was run on each inner image whose r²SCAN+rVV10 energy over the start is positive and exceeds 80% of HSE06's at that top, and its highest counts as its top. Its own path wasn't relaxed.", "energy_by_image_meV_per_formula_unit": {"1": 1.4, "2": 4.7, "3": 3.4, "4": -2.4, "5": -8.2, "6": -14.1, "17": -13.7, "18": -7.1, "19": -0.2, "20": 4.2, "21": 5.5, "the band's end": 7.5}}, "polarisation_uC_per_cm2": {"r²SCAN+rVV10": 40.9, "r²SCAN": 37.3, "PBEsol": 41.7, "LDA": 45.4}, "steepest_slope_as_a_field_there_and_back_MV_per_cm": {"r²SCAN+rVV10": [24.0, 22.8], "r²SCAN": [26.5, 24.0], "PBEsol": [26.7, 24.0], "LDA": [26.0, 24.9]}, "reversed_state's_energy_meV_per_formula_unit": {"r²SCAN+rVV10": 8.6, "r²SCAN": 7.4, "PBEsol": 9.1, "LDA": 10.5}, "antipolar_shift_near_halfway_A": {"r²SCAN+rVV10": 0.24, "r²SCAN": 0.25, "PBEsol": 0.26, "LDA": 0.25}, "r²SCAN+rVV10": {"note": "A structure on the way lies below both polar states, so they're only metastable against it.", "anions'_mean_travel_against_the_cations_A": 0.485, "effective_charge_of_an_anion_over_that_travel_e": -1.88, "images": {"charge_switched_uC_per_cm2": [0.0, 3.8, 8.2, 12.5, 15.9, 19.4, 24.5, 29.6, 34.6, 38.8, 41.9, 43.2, 43.7, 44.8, 47.4, 51.4, 56.2, 61.5, 67.8, 71.3, 74.7, 77.5, 81.7], "energy_meV_per_formula_unit": [0.0, 4.7, 12.1, 14.4, 11.0, 7.2, 6.0, -1.8, -13.9, -28.4, -42.4, -49.4, -52.2, -46.0, -33.0, -16.2, -2.2, 5.4, 7.1, 11.4, 12.5, 10.5, 8.6], "largest_force_left_eV_per_A": 0.08}}, "top": {"r²SCAN+rVV10": {"a_b_c_A": [5.385, 5.177, 5.083], "angles_deg": [89.9, 92.7, 90.0], "volume_per_cation_site_A3": 35.38, "by_element": {"Er": {"coordination": 6.3, "bond_A": 2.266, "bader_charge_e": 2.21}, "Zr": {"coordination": 6.2, "bond_A": 2.137, "bader_charge_e": 2.69}, "O": {"coordination": 3.2, "bond_A": 2.144, "bader_charge_e": -1.35}}, "mean_anion_shifts_from_fluorite_A": {"tetragonal_along_a": 0.381, "polar_along_c": 0.176, "antipolar_along_c": 0.239}, "mean_stress_in_the_plane_GPa": 5.2}, "gap_eV": {"r²SCAN+rVV10": 3.84, "HSE06": 4.96}}}, "across the cation planes": {"motion": "The threefold oxygens go on through a plane of cations, by the Pbcm structure. That moves charge the opposite way to the other two routes.", "barrier_meV_per_formula_unit": {"r²SCAN+rVV10": 140.0, "r²SCAN": 157.9, "PBEsol": 142.4, "LDA": 130.9, "HSE06": 179.7}, "polarisation_uC_per_cm2": {"r²SCAN+rVV10": 69.1, "r²SCAN": 71.3, "PBEsol": 68.7, "LDA": 67.0}, "steepest_slope_as_a_field_there_and_back_MV_per_cm": {"r²SCAN+rVV10": [14.7, 13.9], "r²SCAN": [15.8, 15.1], "PBEsol": [15.2, 14.4], "LDA": [14.9, 14.1]}, "reversed_state's_energy_meV_per_formula_unit": {"r²SCAN+rVV10": 2.9, "r²SCAN": 3.0, "PBEsol": 2.8, "LDA": 2.5}, "r²SCAN+rVV10": {"anions'_mean_travel_against_the_cations_A": 0.746, "effective_charge_of_an_anion_over_that_travel_e": -2.07, "images": {"charge_switched_uC_per_cm2": [0.0, 8.4, 19.3, 33.2, 50.2, 69.0, 87.6, 104.6, 118.8, 129.8, 138.2], "energy_meV_per_formula_unit": [0.0, 7.9, 35.7, 80.2, 121.7, 139.9, 122.2, 80.3, 37.0, 10.5, 2.9], "largest_force_left_eV_per_A": 0.05}}, "top": {"r²SCAN+rVV10": {"a_b_c_A": [5.385, 5.177, 4.884], "angles_deg": [90.3, 90.0, 90.0], "volume_per_cation_site_A3": 34.04, "by_element": {"Er": {"coordination": 6.4, "bond_A": 2.281, "bader_charge_e": 2.2}, "Zr": {"coordination": 6.3, "bond_A": 2.155, "bader_charge_e": 2.67}, "O": {"coordination": 3.1, "bond_A": 2.149, "bader_charge_e": -1.34}}, "mean_anion_shifts_from_fluorite_A": {"tetragonal_along_a": 0.36, "polar_along_c": 0.601, "antipolar_along_c": 0.601}, "mean_stress_in_the_plane_GPa": 8.8}, "gap_eV": {"r²SCAN+rVV10": 3.31, "HSE06": 4.41}}}}, "easiest_uniform_route": {"r²SCAN+rVV10": "with the layers changing roles", "PBEsol": "with the layers changing roles", "LDA": "with the layers changing roles"}, "lowest_free_path_found": {"search": "PET-MAD relaxed 14 paths, towards 3 reversed states. The one that was kept, by its r²SCAN+rVV10 top, began as the route with the layers changing roles, taken as a moving front. It has 2 high summits in PET-MAD, of which r²SCAN+rVV10 refined 2.", "barrier_meV_per_formula_unit": {"r²SCAN+rVV10": 11.5, "r²SCAN": 7.3, "PBEsol": 9.9, "LDA": 15.3}, "note": "Its rows of oxygen are in step at its top, as at a saddle of uniform reversal, though a single atom can lead the motion there. That top is lower than the bands above found.", "PET-MAD": {"deepest_well_on_the_way_under_both_polar_states_meV_per_formula_unit": 57}, "r²SCAN+rVV10": {"barrier_eV_per_cell": 0.37, "rows_of_oxygen_at_the_top": {"under a fifth of the way": 0, "on their way": 0, "over four fifths of the way": 16}}, "top": {"r²SCAN+rVV10": {"a_b_c_A": [5.385, 5.177, 5.071], "angles_deg": [89.9, 92.4, 90.0], "volume_per_cation_site_A3": 35.31, "by_element": {"Er": {"coordination": 6.3, "bond_A": 2.263, "bader_charge_e": 2.21}, "Zr": {"coordination": 6.3, "bond_A": 2.141, "bader_charge_e": 2.69}, "O": {"coordination": 3.2, "bond_A": 2.148, "bader_charge_e": -1.35}}, "mean_anion_shifts_from_fluorite_A": {"tetragonal_along_a": 0.378, "polar_along_c": -0.193, "antipolar_along_c": 0.245}, "mean_stress_in_the_plane_GPa": 5.7}, "gap_eV": {"r²SCAN+rVV10": 3.83, "HSE06": 4.95}}}, "changes": {"from": "ZrO2 with Er on 6.25% of the cation sites and compensating vacancies on 1.56% of the O sites, as a (001) film at 0% biaxial strain", "the barrier to uniform reversal by the tetragonal structure, in meV per formula unit": {"r²SCAN+rVV10": 1.1, "PBEsol": 3.2, "LDA": 7.0, "HSE06": 2.7, "methods_agree_on_the_sign": "too close to tell among these, but there is no value in r²SCAN"}, "the barrier to uniform reversal with the layers changing roles, in meV per formula unit": "Not compared, as the two cases' bands pass by different structures halfway.", "the barrier to uniform reversal across the cation planes, in meV per formula unit": {"r²SCAN+rVV10": 3.9, "r²SCAN": 9.7, "PBEsol": 2.7, "LDA": -6.6, "HSE06": 11.5, "methods_agree_on_the_sign": "no"}, "the barrier on the lowest free path found, in meV per formula unit": {"r²SCAN+rVV10": -16.3, "r²SCAN": -20.7, "PBEsol": -17.8, "LDA": -8.3, "methods_agree_on_the_sign": "yes", "note": "The two paths lead to different reversed states, by different routes, which the methods can rank differently. The two paths differ in kind, as only one has its rows in step at its top."}, "the polarisation that reverses by the tetragonal structure, in μC/cm²": {"r²SCAN+rVV10": -7.0, "r²SCAN": -7.9, "PBEsol": -6.7, "LDA": -5.0, "methods_agree_on_the_sign": "yes"}, "the polarisation that reverses across the cation planes, in μC/cm²": {"r²SCAN+rVV10": 2.6, "r²SCAN": 3.5, "PBEsol": 2.3, "LDA": 0.4, "methods_agree_on_the_sign": "yes"}}, "r²SCAN+rVV10_structure_at_the_top_with_the_layers_changing_roles": {"cell_A": [[10.769, 0.0, 0.0], [0.0, 10.353, 0.0], [-0.473, 0.021, 10.155]], "fractional_positions": {"Er": "0.0170 0.0103 0.0092; 0.2299 0.5172 0.2600", "Zr": "0.0109 0.0096 0.4950; 0.9843 0.2598 0.2648; 0.9803 0.2428 0.7520; 0.0103 0.5089 0.9986; 0.0201 0.5114 0.5080; 0.9817 0.7416 0.2483; 0.9872 0.7587 0.7663; 0.2366 0.9896 0.2696; 0.2286 0.0041 0.7455; 0.2636 0.2265 0.9880; 0.2604 0.2393 0.4962; 0.2367 0.4897 0.7665; 0.2578 0.7394 0.9966; 0.2727 0.7395 0.5097; 0.5175 0.0173 0.0092; 0.5126 0.0071 0.4990; 0.5064 0.2551 0.2738; 0.4848 0.2435 0.7502; 0.5094 0.5111 0.9941; 0.5186 0.5182 0.5023; 0.4816 0.7438 0.2480; 0.4864 0.7630 0.7698; 0.7397 0.9914 0.2636; 0.7330 0.0063 0.7529; 0.7683 0.2383 0.0070; 0.7639 0.2399 0.4993; 0.7304 0.5112 0.2490; 0.7355 0.4904 0.7633; 0.7610 0.7389 0.9935; 0.7724 0.7380 0.5051", "O": "0.1762 0.1257 0.1264; 0.1097 0.1365 0.3717; 0.1388 0.1390 0.6203; 0.1169 0.1444 0.8697; 0.0716 0.3984 0.1647; 0.1618 0.3918 0.4218; 0.0661 0.4020 0.6812; 0.1773 0.4010 0.9377; 0.1264 0.6504 0.1199; 0.1109 0.6453 0.3796; 0.1726 0.6150 0.6212; 0.1080 0.6298 0.8701; 0.0705 0.9024 0.1927; 0.1783 0.9058 0.4399; 0.0650 0.9055 0.6663; 0.1676 0.8882 0.9032; 0.4176 0.1650 0.1167; 0.3651 0.1196 0.3700; 0.3916 0.1126 0.6223; 0.3614 0.1009 0.8746; 0.4102 0.3628 0.4067; 0.3164 0.3415 0.6713; 0.4151 0.3539 0.9165; 0.3852 0.6078 0.1236; 0.3695 0.6223 0.3821; 0.4226 0.6348 0.6249; 0.3587 0.6157 0.8725; 0.3164 0.8466 0.1653; 0.4180 0.8612 0.4081; 0.3210 0.8507 0.6758; 0.4231 0.8505 0.9345; 0.6613 0.1252 0.1277; 0.6164 0.1324 0.3789; 0.6407 0.1402 0.6272; 0.6082 0.1421 0.8792; 0.5561 0.4095 0.1661; 0.6604 0.3884 0.4047; 0.5644 0.3988 0.6688; 0.6686 0.3998 0.9268; 0.6339 0.6437 0.1235; 0.6125 0.6429 0.3750; 0.6711 0.6132 0.6172; 0.6104 0.6372 0.8708; 0.5644 0.9091 0.1799; 0.6753 0.8997 0.4292; 0.5676 0.9055 0.6686; 0.6645 0.8994 0.9166; 0.9073 0.1366 0.1290; 0.8601 0.1135 0.3765; 0.8900 0.1108 0.6248; 0.8559 0.1136 0.8747; 0.8139 0.3553 0.1740; 0.9183 0.3517 0.4294; 0.8172 0.3463 0.6667; 0.9188 0.3522 0.9142; 0.8826 0.6083 0.1228; 0.8605 0.6074 0.3755; 0.9209 0.6349 0.6207; 0.8582 0.6089 0.8713; 0.8170 0.8460 0.1650; 0.9195 0.8529 0.4126; 0.8160 0.8493 0.6756; 0.9156 0.8413 0.9260"}}, "notes_on_the_results": {"doubts": ["In r²SCAN the band by the tetragonal structure falls into another phase, and has its top between two forms of that, so its top (24.1 meV per formula unit) isn't counted as this route's barrier.", "In r²SCAN+rVV10 the band with the layers changing roles passes through a structure 52 meV per formula unit below both polar states. The barrier that is given counts from the start, and the climb out of that structure is larger.", "On the route with the layers changing roles none of HSE06's inner points lies above the end, so it's given no barrier.", "The free path reaches the same state as the route with the layers changing roles over a lower top whose rows are also in step, so that band's barrier may be only an upper bound. The rest of the free path needn't be uniform, though.", "In PET-MAD the free path passes through a structure 57 meV per formula unit below both polar states. The barrier that is given counts from the start, and the climb out of that structure is larger.", "The structure found as the free path's top lies no higher than an end of its path in HSE06 (3.5 meV per formula unit), so it's no top there, and isn't given as a barrier."]}, "run_times": ["tighter r²SCAN+rVV10 relaxations of the phases in our DFT code, 6 runs (95 atoms): 55 to 155 s each on 8 vCPUs (AMD EPYC 9755, Intel Xeon).", "one route's r²SCAN+rVV10 relaxations and elastic bands in our DFT code, with starts and steps from PET-MAD, 3 runs (95 atoms): 684 to 2,245 s each on 8 vCPUs (AMD EPYC 9755).", "a search for paths with PET-MAD, and its r²SCAN+rVV10 saddles in our DFT code, 2 runs (95 atoms): 1,500 to 1,675 s each on 16 vCPUs (Intel Xeon 6975P-C).", "r²SCAN+rVV10 single points in our DFT code, with a search for lower electronic states and Bader charges (95 atoms): 1,826 s on 8 vCPUs (AMD EPYC 9755).", "the phases, bands and saddle relaxed again in r²SCAN, in our DFT code, with steps from PET-MAD (95 atoms): 4,447 s on 8 vCPUs (AMD EPYC 9755).", "tighter r²SCAN relaxations of the phases in our DFT code (95 atoms): 357 s on 8 vCPUs (AMD EPYC 9755).", "r²SCAN single points in our DFT code, with a search for lower electronic states (95 atoms): 926 s on 8 vCPUs (AMD EPYC 9755).", "the phases, bands and saddle relaxed again in PBEsol, in our DFT code, with steps from PET-MAD (95 atoms): 3,292 s on 8 vCPUs (AMD EPYC 9755).", "tighter PBEsol relaxations of the phases in our DFT code (95 atoms): 240 s on 8 vCPUs (AMD EPYC 9755).", "PBEsol single points in our DFT code, with a search for lower electronic states (95 atoms): 467 s on 8 vCPUs (AMD EPYC 9755).", "the phases, bands and saddle relaxed again in LDA, in our DFT code, with steps from PET-MAD (95 atoms): 2,022 s on 8 vCPUs (AMD EPYC 9755).", "tighter LDA relaxations of the phases in our DFT code (95 atoms): 150 s on 8 vCPUs (AMD EPYC 9755).", "LDA single points in our DFT code, with a search for lower electronic states (95 atoms): 379 s on 8 vCPUs (AMD EPYC 9755).", "HSE06 single points in our DFT code, with a search for lower electronic states, 3 runs (95 atoms): 29 to 84 s each on one H100.", "r²SCAN+rVV10 single points in our DFT code, with a search for lower electronic states and Berry phases (95 atoms): 2,600 s on 8 vCPUs (AMD EPYC 9755).", "r²SCAN single points in our DFT code, with a search for lower electronic states and Berry phases (95 atoms): 3,822 s on 8 vCPUs (AMD EPYC 9755).", "PBEsol single points in our DFT code, with a search for lower electronic states and Berry phases (95 atoms): 1,786 s on 8 vCPUs (AMD EPYC 9755).", "LDA single points in our DFT code, with a search for lower electronic states and Berry phases (95 atoms): 1,656 s on 8 vCPUs (AMD EPYC 9755)."]}